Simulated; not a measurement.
{"formula": "La5Ni2Au2", "space_group": "Cmce", "property": "plasma frequency and Fermi velocity", "method": {"name": "r²SCAN", "program": "The DFT code and BoltzTraP2 26.3.1", "known_error": "In our tests on 28 metals, its plasma frequencies missed the measured ones by 13% in the median and were mostly too high, most of all in the magnets Fe and FeSn, at 1.7 and 2.6 times the measured."}, "notes": ["BoltzTraP2 interpolated the bands from 1414 irreducible k-points. The sums over the Fermi surface are at 300 K, without spin–orbit coupling. The plasma frequency is Drude's, unscreened. All electrons are taken to have one mean free path λ, which isn't calculated. Correlations that make electrons heavier are left out."], "values": {"plasma_frequency_eV": 2.04, "rms_fermi_velocity_1e5_m_per_s": 2.05, "resistivity_times_mean_free_path_1e-16_ohm_m2": 26.8, "lowest_plasma_frequency_eV": 1.88, "highest_plasma_frequency_eV": 2.22, "resistivity_times_mean_free_path_along_best_axis_1e-16_ohm_m2": 24.5, "resistivity_times_mean_free_path_along_worst_axis_1e-16_ohm_m2": 29.5}, "structure": {"cell": {"a": 15.415, "b": 7.179, "c": 8.694}, "sites": [["La", "4a", 0, 0, 0], ["La", "16g", 0.1292, 0.144, 0.3261], ["Ni", "8f", 0, 0.1321, 0.6028], ["Au", "8d", 0.2035, 0, 0]], "relaxed_in": "r²SCAN", "starting_structure": "a calculated one from the Alexandria database"}, "ground_state": {"method": "r²SCAN", "program": "dft", "energy_above_hull_meV_per_atom": 57, "magnetic_order": "none"}, "notes_on_the_results": {"notes": ["The plasma frequency is 2.22 eV along c, 2.00 along a and 1.88 along b, with a root mean square of 2.04. On their own k-mesh, these sums have 1.01 states per eV and atom at the Fermi level.", "The resistivity times λ is 24.5 × 10⁻¹⁶ Ω m² along c, 26.9 along a and 29.5 along b, with a harmonic mean of 26.8."]}, "run_times": {"this_property": ["r²SCAN single point with band energies, 10 runs (18 atoms, 120 k-points): from 30 s (bands at 37 k-points) to 3.7 min (bands at 707 k-points) on 16 vCPUs (Intel Xeon), summing to 20 min.", "BoltzTraP2, band interpolation and Boltzmann transport, 5 runs (18 atoms, 11 bands): from 3 s (37 irreducible k-points) to 13 s (1,414 irreducible k-points) on 4 vCPUs (AMD EPYC), summing to 27 s.", "Together these used 5.3 vCPU-hours."]}}